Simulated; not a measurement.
{"formula": "VFe4Ni3", "space_group": "Immm", "property": "Bader charges", "method": {"name": "r²SCAN, with Bader's analysis of the density", "program": "our DFT code", "known_error": "In our tests on over 100 crystals, our DFT code's and VASP's mean charges of an element differed by 0.01 e in the median, and by about 0.3 e at most, in perchlorates, where our DFT code's match a calculation with all the electrons."}, "notes": ["Sites are numbered by element in the order of the structure's list, and are given only where an element's atoms differ by 0.05 e or more.", "A Bader charge is not an oxidation state: in a salt it's usually smaller, and in an alloy it also counts how the atoms share the space.", "Our own script averages the atoms' charges, and gives any maximum of the density on a bond between two like atoms of a non-metal or metalloid to those atoms.", "Electrons between the atoms, as in an electride, count as an atom's unless the density has a maximum there.", "The remaining notes are on the crystal's structure and ground state.", "r²SCAN puts the magnetic metals Cr, Fe and Co too low in energy beside many of their compounds, so one that has been made can seem unstable, most of all where that element is among its competing phases.", "r²SCAN can give a metal moments that are too large, or that the real one lacks, and can choose the wrong order."], "structure": {"cell": {"a": 3.401, "b": 3.622, "c": 15.013}, "sites": [["V", "2a", 0, 0, 0], ["Fe", "4i", 0, 0, 0.2505], ["Fe", "4j", 0.5, 0, 0.1214], ["Ni", "2c", 0.5, 0.5, 0], ["Ni", "4j", 0.5, 0, 0.3781]], "relaxed_in": "r²SCAN", "starting_structure": "a calculated one from the Alexandria database"}, "values": {"mean_charges_e": {"V": 1.01, "Fe": 0.13, "Ni": -0.51}, "charges_of_unlike_sites_e": {"Ni1": -0.55, "Ni2": -0.49}, "mean_basin_volumes_Å3": {"V": 9.5, "Fe": 11.5, "Ni": 12.3}}, "ground_state": {"method": "r²SCAN", "program": "our DFT code", "energy_above_hull_meV_per_atom": 46, "magnetic_order": "ferrimagnetic"}, "run_times": {"this_property": ["Our DFT code, r²SCAN single point with Bader charges (8 atoms, 1,125 k-points, spin-polarised): 53 s on 16 vCPUs (AMD EPYC)."]}}